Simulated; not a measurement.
{"formula": "NaAgZr2F11", "space_group": "P-1", "property": "dielectric response", "method": {"name": "r²SCAN finite displacements for the vibrations and the Born charges, by forces and Berry phases, and HSE06 perturbation theory for the electronic permittivity, at 0 K, in its magnetic order", "program": "dft", "known_error": "In our tests of this method on magnetic insulators in which HSE06 gave a value, most of them with a U, the electronic permittivity was typically 5% from the measured one (12 crystals, whose mean errors reached 10%), and the static one typically 7% (15, many measured at room temperature, whose mean errors reached 21%), but no tested crystal had a moment on a 4d or 5d metal."}, "notes": ["Perturbation theory here doesn't take r²SCAN with spin, so the electronic permittivity is HSE06's, on the same structure.", "The indices and the reflectance, at normal incidence, hold well below the gap and above the vibrations, and the polarisability is by Clausius and Mossotti's relation. A single permittivity is a mean over directions, and the single index and the reflectance follow from the mean electronic permittivity. The principal indices are listed lowest first, and the birefringence is their spread.", "Tensors have x along a and y in the plane of a and b, and a Born tensor is that of the atom at its site's listed position, with a row for each direction of the field. An element's sites are numbered in the structure's order.", "The listed frequencies are harmonic, at Γ and transverse, with each degenerate set given once. Stability away from Γ wasn't calculated.", "The remaining notes are on the crystal's structure and ground state.", "r²SCAN can choose the wrong magnetic order, or give one to a crystal that really has none."], "caution": "Some of these results are doubtful; see the notes after them.", "values": {"static_permittivity": 7.94, "electronic_permittivity": 2.26, "ionic_permittivity": 5.68, "refractive_index": 1.5, "principal_refractive_indices": [1.466, 1.507, 1.54], "birefringence": 0.074, "reflectance_below_the_gap": 0.041, "electronic_polarisability_Å3_per_formula_unit": 15.9, "static_permittivity_tensor": [[6.85, 0.67, -1.46], [0.67, 6.73, 1.48], [-1.46, 1.48, 10.2]], "electronic_permittivity_tensor": [[2.33, 0.02, -0.04], [0.02, 2.22, -0.08], [-0.04, -0.08, 2.24]], "born_charges_e": [{"site": "Na", "mean": 1.19, "tensor": [[1.22, -0.06, -0.04], [0.08, 1.23, -0.14], [0.03, -0.08, 1.13]]}, {"site": "Ag", "mean": 2.38, "tensor": [[2.71, -0.04, 0.03], [0.21, 2.29, -0.31], [-0.15, -0.4, 2.14]]}, {"site": "Zr", "mean": 4.85, "tensor": [[4.89, 0.29, -0.18], [-0.21, 4.66, 0.01], [-0.03, -0.07, 5.02]]}, {"site": "F1", "mean": -1.25, "tensor": [[-0.8, 0.1, 0.59], [0.2, -0.84, -0.7], [0.59, -0.49, -2.11]]}, {"site": "F2", "mean": -1.18, "tensor": [[-0.9, -0.51, -0.1], [-0.55, -1.79, -0.34], [-0.07, -0.28, -0.84]]}, {"site": "F3", "mean": -1.22, "tensor": [[-1.44, -0.88, 0.64], [-0.69, -1.28, 0.45], [0.6, 0.53, -0.95]]}, {"site": "F4", "mean": -1.12, "tensor": [[-1.53, 0.43, -0.41], [0.47, -0.88, 0.26], [-0.47, 0.25, -0.95]]}, {"site": "F5", "mean": -1.28, "tensor": [[-1.76, 0.73, -0.68], [0.78, -1.1, 0.44], [-0.67, 0.45, -0.99]]}, {"site": "F6", "mean": -1.21, "tensor": [[-0.82, -0.06, 0.44], [-0.05, -0.95, -0.24], [0.41, -0.39, -1.87]]}], "infrared_active_frequencies_cm-1": [64, 76, 86, 100, 119, 123, 132, 146, 168, 191, 209, 218, 227, 243, 258, 277, 322, 367, 405, 434, 472, 485, 545, 616], "permittivity_that_each_adds": [0.05, 0.4, 0.34, 0.39, 0.8, 0.06, 0.34, 0.56, 0.1, 0.24, 0.28, 0.06, 0.36, 0.1, 0.07, 0.04, 0.03, 0.21, 0.3, 0.06, 0.4, 0.29, 0.18, 0.01], "other_optical_frequencies_cm-1": [57, 80, 92, 116, 136, 151, 177, 193, 223, 238, 261, 311, 371, 409, 477, 497, 573, 601], "highest_polar_longitudinal_frequency_cm-1": 667}, "structure": {"cell": {"a": 5.563, "b": 5.894, "c": 7.83, "alpha": 111.41, "beta": 95.78, "gamma": 105.88}, "sites": [["Na", "1a", 0, 0, 0], ["Ag", "1g", 0, 0.5, 0.5], ["Zr", "2i", 0.4906, 0.2631, 0.7695], ["F", "1f", 0.5, 0, 0.5], ["F", "2i", 0.2236, 0.9351, 0.7385], ["F", "2i", 0.2744, 0.5089, 0.3413], ["F", "2i", 0.2248, 0.8069, 0.1163], ["F", "2i", 0.2029, 0.3566, 0.6615], ["F", "2i", 0.3568, 0.3395, 0.0265]], "relaxed_in": "r²SCAN", "starting_structure": "a measured one from the Crystallography Open Database"}, "ground_state": {"method": "r²SCAN", "program": "dft", "energy_above_hull_meV_per_atom": 26, "magnetic_order": "ferromagnetic", "kind_of_order_is_decided_in_this_method": false}, "notes_on_the_results": {"notes": ["Of the 5.68 that the ions add to the mean permittivity, 0.80 comes from the vibration at 119 cm⁻¹ (kinetic energy 81% F) and 0.56 from that at 146 cm⁻¹ (55% F, 20% Na, 15% Zr and 10% Ag). The lowest vibration that adds 0.1 or more is at 76 cm⁻¹ (55% Na and 33% F), and adds 0.40. The polar vibrations' mean frequency, weighted by what each adds and taken over inverse squares, is 138 cm⁻¹.", "The lowest optical vibration's kinetic energy is 91% F, and the highest one's 97% F.", "Where the gap without exact exchange is narrow or closed, as it is here, HSE06's electronic permittivity can be far off.", "The structure's symmetry forbids piezoelectricity.", "For comparison, the crystal was relaxed again and calculated wholly in PBEsol, with a U of 5 eV on Ag. Its volume there is 2.4% larger. Its gap on the k-mesh is then 1.89 eV. That gives a mean electronic permittivity of 2.52 and a static one of 8.68, with the lowest vibration at 28 cm⁻¹. That relaxation, and any run in PBEsol with phonons or Berry phases, count in this record's times, but not in its values.", "The remaining notes are on the crystal's structure and ground state.", "The crystal's relaxation moved far from the starting structure.", "The magnetic order is undecided, since the lowest states are too close to rank with confidence.", "Without a U, the gap in r²SCAN of a compound with moments on an open d shell can be several times too narrow."]}, "run_times": {"this_property": ["r²SCAN finite-difference Γ-point phonons with their ground state (15 atoms, 120 k-points, spin-polarised): 8.5 min on 16 vCPUs (AMD EPYC).", "r²SCAN single point with Berry-phase polarisation, 46 runs (15 atoms, 245 k-points, spin-polarised): 19 to 48 s each on 16 vCPUs (AMD EPYC), summing to 27 min.", "HSE06 single point (15 atoms, 48 k-points, spin-polarised): 41 s on 16 vCPUs (AMD EPYC).", "HSE06 DFPT permittivity and Born charges with their ground state (15 atoms, 48 k-points, further k-points of its own for the field's response, spin-polarised): 7.7 min on 32 vCPUs (AMD EPYC).", "PBEsol+U single point, 4 runs (15 atoms, spin-polarised): from 11 s (24 k-points, light settings) to 20 s (48 k-points) on 4 vCPUs (AMD EPYC), summing to 60 s.", "PBEsol+U single point (15 atoms, 196 k-points, spin-polarised): 18 s on 16 vCPUs (AMD EPYC).", "PBEsol+U search for the lowest filling of the orbitals, 2 runs (15 atoms, spin-polarised, light settings): 9 s (12 k-points) and 20 s (18 k-points) on 4 vCPUs (AMD EPYC).", "PBEsol+U relaxation (15 atoms, 48 k-points, spin-polarised, 11 steps): 23 s on 16 vCPUs (AMD EPYC).", "PBEsol+U single point with band energies, 3 runs (15 atoms, 196 k-points, spin-polarised): from 18 s (bands at 44 k-points) to 24 s (bands at 157 k-points) on 16 vCPUs (AMD EPYC), summing to 62 s.", "PBEsol+U DFPT Γ-point phonons, permittivity and Born charges with their ground state (15 atoms, 75 k-points, further k-points of its own for the field's response, spin-polarised): 1.9 min on 16 vCPUs (AMD EPYC).", "Together these used 15 vCPU-hours."]}}